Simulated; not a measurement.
{"series": "Loss of OiPr from Ti(OiPr)ₙ(NMe2)₄₋ₙ as a radical, in the gas", "what_changes": "the number of OiPr ligands, n", "about": "These values are gathered from the members' own records, and the series may have further members that aren't given here. A pair of members is compared in the methods that have both. The methods disagree on it if two put it in opposite orders, each by more than any stated margin, and it's otherwise too close to tell if one is within that margin. Signs are counted likewise. A percentage is null where the mean size is within the margin. Agreement between methods doesn't show that they're right.", "quantities": [{"quantity": "the reaction's enthalpy at 298 K, in kJ/mol", "methods_and_checks": ["Single points, in Gaussian bases, on PBE0-D3(BJ) structures, with shared vibrational and spin–orbit terms. CCSD(T) is in a triple-zeta basis, with MP2's correction to quadruple zeta. A member may never have been made. The check that follows covers only the members that are marked as within it. On 30 measured transition metals' bond enthalpies (nearly all to F, Cl or methyl, and none of them to Zr or Hf), ωB97M-V is off by a mean of 18 kJ/mol (4.8%), and passes the marks that were set beforehand."], "members": [{"member": "Ti(NMe2)3(OiPr)", "note": "ωB97M-V's reaction energy is 37 kJ/mol below CCSD(T)'s 479 (both electronic), so the main value is unsure.", "ωB97M-V": 431.5, "PBE0-D3(BJ)": 427.4, "r²SCAN-D4": 442.1, "ωB97M(2)": 457.9, "CCSD(T)": 468.2}, {"member": "Ti(NMe2)2(OiPr)2", "note": "ωB97M-V's reaction energy is 32 kJ/mol below CCSD(T)'s 462 (both electronic), so the main value is unsure.", "ωB97M-V": 418.7, "PBE0-D3(BJ)": 415.0, "r²SCAN-D4": 431.7, "ωB97M(2)": 441.7, "CCSD(T)": 451.1}, {"member": "Ti(NMe2)(OiPr)3", "note": "ωB97M-V's reaction energy is 31 kJ/mol below CCSD(T)'s 440 (both electronic), so the main value is unsure.", "ωB97M-V": 398.8, "PBE0-D3(BJ)": 396.7, "r²SCAN-D4": 412.9, "ωB97M(2)": 419.2, "CCSD(T)": 429.5}, {"member": "Ti(OiPr)4", "ωB97M-V": 392.1, "PBE0-D3(BJ)": 390.6, "r²SCAN-D4": 409.2, "ωB97M(2)": 410.6}], "agreement": {"margin": 4.0, "all methods": {"on_each_member's_sign": {"agree": 4, "disagree": 0}, "on_each_pair's_order": {"agree": 5, "disagree": 0, "too_close_to_tell": 1}}, "PBE0-D3(BJ) against ωB97M-V": {"on_each_member's_sign": {"agree": 4, "disagree": 0}, "on_each_pair's_order": {"agree": 6, "disagree": 0}, "mean_difference": -2.85, "mean_absolute_difference_as_percent_of_the_mean_size": 0.7, "mean_absolute_difference_in_changes_between_members_as_percent_of_their_mean_size": 6.8}, "r²SCAN-D4 against ωB97M-V": {"on_each_member's_sign": {"agree": 4, "disagree": 0}, "on_each_pair's_order": {"agree": 5, "disagree": 0, "too_close_to_tell": 1}, "mean_difference": 13.7, "mean_absolute_difference_as_percent_of_the_mean_size": 3.3, "mean_absolute_difference_in_changes_between_members_as_percent_of_their_mean_size": 14.9}, "ωB97M(2) against ωB97M-V": {"on_each_member's_sign": {"agree": 4, "disagree": 0}, "on_each_pair's_order": {"agree": 6, "disagree": 0}, "mean_difference": 22.1, "mean_absolute_difference_as_percent_of_the_mean_size": 5.4, "mean_absolute_difference_in_changes_between_members_as_percent_of_their_mean_size": 19.0}, "CCSD(T) against ωB97M-V": {"on_each_member's_sign": {"agree": 3, "disagree": 0}, "on_each_pair's_order": {"agree": 3, "disagree": 0}, "mean_difference": 33.3, "mean_absolute_difference_as_percent_of_the_mean_size": 8.0, "mean_absolute_difference_in_changes_between_members_as_percent_of_their_mean_size": 18.3}}}, {"quantity": "the length of the bond that breaks, in Å", "methods_and_checks": ["Relaxed in PBE0-D3(BJ), in the DFT code. On 33 measured gas-phase bond lengths, PBE0-D3(BJ) is off by a mean of 0.009 Å (0.5%), and passes the marks that were set beforehand."], "members": [{"member": "Ti(NMe2)3(OiPr)", "PBE0-D3(BJ)": 1.805}, {"member": "Ti(NMe2)2(OiPr)2", "PBE0-D3(BJ)": 1.805}, {"member": "Ti(NMe2)(OiPr)3", "PBE0-D3(BJ)": 1.801}, {"member": "Ti(OiPr)4", "PBE0-D3(BJ)": 1.8}]}]}